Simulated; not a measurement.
{"material": "amorphous SiO₂/largely crystalline HfO₂ with an oxide layer of 50% Hg and 50% Sc", "family": "dipole layers between amorphous silica and largely crystalline hafnia", "design": {"dopant": "Sc", "codopant": "Hg", "share": 50}, "added_cations_1e14_per_cm2": {"Hg": 3.63, "Sc": 3.63}, "method": "Learned potentials made this structure. NEP89 quenched the two films, and PET-MAD relaxed them, and then, with every mass set to 25 u, melted the middle of the stack at 5000 K, held it at 3200 K for 4.5 ps, cooled it to 1400 K in 9 ps and then to 100 K, and relaxed it. r²SCAN at 500 eV (PAW, Γ point, dipole correction) then relaxed it for up to 12 steps, towards 0.12 eV/Å. Atoms tagged 0 stayed where the potentials put them, and those tagged 2 moved as one body. The undoped stacks' and crystalline oxides' values were calculated beforehand in the DFT code, with the same PAW files. A threshold shift is the vacuum step of a blank, which is the same stack with a layer of HfO₂, less this stack's.", "check_against_measurements": "This method missed its check: for six elements, differences between mean shifts were 0.32 V off, where 0.25 was allowed and predicting no change gives 0.44. That supports a large change's direction, and not its size. The other quantities are unchecked. No measured shift was compared for Hg. Measured with Sc alone, in other stacks: −0.05 V for a whole film of its oxide, with fixed charge taken out (Adachi et al., ECS Transactions 11(4), 157, 2007).", "limits": "There is no silicon channel, gate metal or fixed charge, and the layer was put at the interface by hand. The potentials have no explicit long-range electrostatics. PET-MAD's energies favour large dipoles more than r²SCAN's do, so it probably exaggerates differences between layers. The slab's free faces can set its gap. The melt's height is fixed by an assumed volume for each oxide, which the added thickness mostly repeats.", "note": "This is one small glass. Its step scatters from glass to glass by 0.6 to 1.2 V, depending on the layer, so only the mean of many is a prediction. A state's shares are as the DFT code divides it among the atoms, and another division would give other shares.", "zero_of_the_shifts": "The blank only adds HfO₂ to HfO₂, which should shift nothing, yet its vacuum step lies 0.26 ± 0.05 V from that of the stack with no layer, for an unknown cause. So the zero of these shifts is unsure by about that much, and those from the blank were mostly more negative than the measured ones.", "r2SCAN": {"vacuum_step_hafnia_less_silica_eV": -1.399, "slab_gap_eV": 1.643, "highest_filled_state_shares": {"O": 0.9, "Si": 0.0, "Hf": 0.05, "Hg": 0.05, "Sc": 0.0}, "lowest_empty_state_shares": {"O": 0.44, "Si": 0.02, "Hf": 0.02, "Hg": 0.51, "Sc": 0.02}, "threshold_shift_V": 0.515, "largest_force_left_eV_per_angstrom": 0.772, "dopants": {"Hg": {"effective_coordination_number": 3.23, "oxygen_bond_angstrom": 2.203, "share_of_its_oxygens_on_Si": 0.5, "share_of_its_oxygens_on_Hf": 0.42}, "Sc": {"effective_coordination_number": 4.85, "oxygen_bond_angstrom": 2.067, "share_of_its_oxygens_on_Si": 0.53, "share_of_its_oxygens_on_Hf": 0.47}}, "Si_O_Si_bridges": 41, "oxygens_on_one_Si": 14, "O_O_bonds": 0}, "structure_from_the_learned_potentials": {"cell_angstrom": [10.5, 10.5, 29.0], "elements": "O Si O O O O Si O O O Si O O Si O O Si Si Si O O Si O O O Si Si O Si O O O Si O O Si Si O O Si O Si O Si O O O O Si Si O O Si O O Si O O Si O O O O O O O Si O O O Si O O O Hf O O O O O Hf O O Hf O O Hf O O O Hf O O O Hf O O O Hf O Hf O O O O O O O O O O O Hf O O Hf Hf Hf O O Hf O O Hf Hf Hf Hf Hf Hf Hf O O O Hf Hf Hf O O O O O O Hf O Hg O O O O Sc Hg Sc Sc O O O O O Hg O Sc Hg", "tags": "010010001011001101110100101100110100100110001000000100100001011101101111112212221112112212212112212111222112122222112122222121222111111121111212111111111111111111", "positions_angstrom": [[7.891, 5.193, 6.487], [9.156, 3.094, 9.872], [6.822, 0.282, 8.217], [1.609, 0.13, 8.168], [1.913, 1.984, 10.369], [0.536, 1.276, 6.046], [8.693, 3.921, 7.152], [8.406, 7.182, 8.189], [4.906, 8.078, 11.796], [0.491, 7.145, 8.081], [9.422, 5.636, 11.454], [7.897, 2.068, 9.968], [2.058, 3.404, 5.538], [9.74, 7.282, 9.127], [10.23, 6.105, 10.143], [6.981, 8.799, 10.074], [4.563, 2.6, 8.426], [3.255, 7.763, 11.716], [3.0, 2.39, 15.333], [6.414, 4.255, 16.11], [5.439, 8.671, 7.921], [5.037, 0.373, 14.366], [3.94, 5.146, 5.399], [1.858, 6.798, 5.808], [2.518, 4.675, 9.64], [4.308, 0.776, 6.097], [6.23, 5.442, 14.958], [5.294, 0.12, 12.753], [6.03, 9.64, 9.071], [7.02, 7.79, 6.014], [8.264, 9.121, 12.431], [2.967, 9.414, 11.78], [7.302, 1.797, 8.483], [9.509, 8.544, 10.108], [4.41, 7.724, 5.653], [0.564, 7.515, 6.485], [8.164, 8.318, 11.066], [9.622, 7.086, 5.857], [4.414, 2.258, 5.349], [2.827, 3.36, 10.601], [1.166, 0.436, 18.158], [1.221, 1.483, 8.97], [6.127, 2.892, 8.524], [3.434, 6.524, 6.135], [3.711, 3.195, 16.545], [3.928, 3.719, 7.472], [5.436, 10.142, 5.74], [4.317, 1.161, 7.689], [8.194, 6.815, 6.608], [3.628, 3.622, 5.883], [8.135, 2.38, 7.199], [2.895, 7.181, 10.248], [0.884, 2.815, 6.467], [3.536, 6.479, 7.745], [10.178, 1.889, 9.383], [1.424, 10.497, 6.546], [8.848, 4.271, 8.712], [2.868, 0.084, 5.809], [5.616, 8.594, 6.304], [9.248, 3.999, 11.223], [0.703, 9.109, 6.227], [8.087, 6.649, 11.357], [2.998, 3.91, 12.085], [4.939, 10.246, 10.118], [10.112, 3.799, 6.378], [4.186, 2.718, 9.971], [3.485, 5.964, 9.311], [1.507, 2.741, 7.983], [5.767, 6.813, 15.629], [2.766, 6.865, 12.941], [4.616, 9.71, 11.627], [5.031, 5.654, 9.742], [6.422, 8.581, 19.857], [4.836, 8.585, 17.811], [9.978, 0.596, 22.122], [8.23, 9.98, 21.835], [9.984, 3.357, 19.711], [6.478, 9.658, 23.647], [8.229, 7.256, 21.643], [8.226, 2.006, 21.636], [9.992, 4.768, 18.246], [0.954, 3.299, 17.673], [6.22, 3.313, 19.283], [4.727, 8.51, 23.224], [2.004, 3.519, 14.629], [7.708, 1.023, 17.803], [1.226, 8.512, 23.228], [1.226, 4.733, 21.838], [2.924, 0.849, 20.024], [4.727, 9.98, 21.832], [8.227, 3.257, 23.222], [1.876, 1.329, 15.803], [8.228, 4.731, 21.835], [8.291, 3.525, 17.865], [8.294, 7.564, 19.439], [2.978, 1.965, 23.591], [2.982, 7.216, 23.6], [9.77, 7.948, 15.389], [6.477, 5.845, 22.126], [3.034, 6.108, 20.066], [9.486, 6.155, 14.742], [2.33, 8.758, 16.737], [4.725, 4.732, 21.836], [6.474, 7.217, 23.595], [6.476, 1.965, 23.589], [1.258, 5.927, 18.056], [7.998, 8.851, 17.904], [4.723, 7.257, 21.64], [10.186, 8.445, 19.304], [4.725, 2.006, 21.635], [9.974, 1.964, 23.594], [1.227, 9.981, 21.835], [2.977, 0.596, 22.12], [1.224, 7.259, 21.645], [9.86, 0.916, 20.006], [8.251, 2.103, 19.455], [8.229, 8.509, 23.226], [2.932, 4.756, 17.554], [2.976, 9.658, 23.648], [1.224, 2.009, 21.638], [4.726, 3.257, 23.221], [9.979, 9.656, 23.651], [9.974, 7.214, 23.604], [1.276, 7.26, 19.577], [9.977, 5.847, 22.129], [1.107, 2.015, 19.408], [1.225, 3.259, 23.224], [6.479, 0.594, 22.12], [2.976, 5.847, 22.128], [6.422, 9.967, 18.372], [10.101, 4.814, 16.03], [4.684, 5.719, 18.067], [6.502, 0.804, 20.021], [6.644, 4.883, 18.109], [4.721, 7.285, 19.504], [4.584, 2.116, 19.532], [6.476, 4.405, 23.649], [6.494, 6.069, 19.906], [8.31, 6.092, 18.003], [3.051, 3.323, 19.2], [3.082, 5.884, 15.794], [9.976, 4.404, 23.651], [2.947, 10.01, 18.149], [2.975, 4.405, 23.651], [5.416, 5.313, 11.69], [7.68, 5.618, 14.275], [5.175, 4.971, 13.752], [4.652, 0.712, 18.056], [9.179, 2.018, 15.32], [4.065, 7.754, 16.002], [10.228, 9.218, 17.106], [7.476, 2.161, 16.13], [3.05, 5.078, 13.8], [9.982, 6.032, 20.005], [6.327, 0.774, 15.227], [4.049, 1.689, 14.338], [4.201, 9.568, 14.92], [2.887, 8.57, 19.537], [1.857, 9.82, 14.552], [10.154, 5.858, 12.877], [0.348, 2.823, 15.755], [10.068, 9.493, 13.412]]}, "structure_after_r2SCAN": {"cell_angstrom": [10.5, 10.5, 29.0], "elements": "O Si O O O O Si O O O Si O O Si O O Si Si Si O O Si O O O Si Si O Si O O O Si O O Si Si O O Si O Si O Si O O O O Si Si O O Si O O Si O O Si O O O O O O O Si O O O Si O O O Hf O O O O O Hf O O Hf O O Hf O O O Hf O O O Hf O O O Hf O Hf O O O O O O O O O O O Hf O O Hf Hf Hf O O Hf O O Hf Hf Hf Hf Hf Hf Hf O O O Hf Hf Hf O O O O O O Hf O Hg O O O O Sc Hg Sc Sc O O O O O Hg O Sc Hg", "tags": "010010001011001101110100101100110100100110001000000100100001011101101111112212221112112212212112212111222112122222112122222121222111111121111212111111111111111111", "positions_angstrom": [[7.891, 5.193, 6.487], [9.149, 3.087, 9.858], [6.822, 0.282, 8.217], [1.609, 0.13, 8.168], [1.935, 1.91, 10.361], [0.536, 1.276, 6.046], [8.693, 3.921, 7.152], [8.406, 7.182, 8.189], [4.84, 8.04, 11.713], [0.491, 7.145, 8.081], [9.391, 5.62, 11.406], [7.897, 2.056, 9.968], [2.058, 3.404, 5.538], [9.74, 7.282, 9.127], [10.246, 6.102, 10.139], [6.95, 8.823, 10.104], [4.563, 2.6, 8.426], [3.228, 7.66, 11.758], [2.881, 2.105, 15.234], [6.224, 3.856, 15.662], [5.439, 8.671, 7.921], [4.997, 0.138, 14.176], [3.94, 5.146, 5.399], [1.858, 6.798, 5.808], [2.479, 4.63, 9.557], [4.308, 0.776, 6.097], [6.055, 5.191, 14.69], [5.203, 0.121, 12.555], [6.03, 9.64, 9.071], [7.02, 7.79, 6.014], [8.163, 9.065, 12.436], [2.853, 9.32, 11.836], [7.302, 1.797, 8.483], [9.489, 8.538, 10.118], [4.41, 7.724, 5.653], [0.564, 7.515, 6.485], [8.145, 8.303, 11.07], [9.622, 7.086, 5.857], [4.414, 2.258, 5.349], [2.767, 3.329, 10.524], [0.786, 0.091, 17.668], [1.221, 1.483, 8.97], [6.127, 2.892, 8.524], [3.434, 6.524, 6.135], [3.425, 2.824, 16.58], [3.928, 3.719, 7.472], [5.436, 10.142, 5.74], [4.317, 1.161, 7.689], [8.194, 6.815, 6.608], [3.628, 3.622, 5.883], [8.135, 2.38, 7.199], [2.826, 7.037, 10.334], [0.884, 2.815, 6.467], [3.536, 6.479, 7.745], [10.189, 1.899, 9.403], [1.424, 10.497, 6.546], [8.848, 4.271, 8.712], [2.868, 0.084, 5.809], [5.616, 8.594, 6.304], [9.233, 3.983, 11.216], [0.703, 9.109, 6.227], [8.073, 6.632, 11.315], [2.786, 3.886, 12.002], [4.806, 10.176, 10.012], [10.112, 3.799, 6.378], [4.178, 2.737, 9.976], [3.448, 5.92, 9.27], [1.507, 2.741, 7.983], [5.544, 6.431, 15.551], [2.826, 6.892, 13.111], [4.517, 9.649, 11.508], [5.016, 5.639, 9.626], [6.001, 8.18, 19.364], [4.398, 8.235, 17.389], [9.527, 0.151, 21.647], [7.779, 9.535, 21.36], [9.598, 2.959, 19.284], [6.027, 9.213, 23.172], [7.778, 6.811, 21.168], [7.774, 1.562, 21.16], [9.572, 4.393, 17.836], [0.614, 2.973, 17.26], [5.788, 2.921, 18.808], [4.276, 8.066, 22.749], [1.952, 3.255, 14.491], [7.376, 0.653, 17.399], [0.776, 8.067, 22.753], [0.775, 4.289, 21.362], [2.522, 0.401, 19.512], [4.276, 9.536, 21.357], [7.776, 2.813, 22.746], [1.682, 0.997, 15.369], [7.777, 4.286, 21.36], [7.916, 3.142, 17.466], [7.859, 7.155, 19.01], [2.527, 1.52, 23.116], [2.531, 6.772, 23.125], [9.544, 7.981, 15.063], [6.026, 5.4, 21.651], [2.558, 5.647, 19.488], [9.24, 6.11, 14.583], [2.043, 8.508, 16.105], [4.274, 4.288, 21.361], [6.023, 6.772, 23.12], [6.025, 1.521, 23.114], [0.76, 5.624, 17.591], [7.617, 8.504, 17.454], [4.272, 6.813, 21.165], [9.704, 8.076, 18.976], [4.274, 1.562, 21.16], [9.523, 1.519, 23.119], [0.776, 9.537, 21.36], [2.526, 0.151, 21.645], [0.773, 6.815, 21.17], [9.433, 0.492, 19.513], [7.854, 1.721, 19.058], [7.778, 8.065, 22.751], [2.496, 4.484, 17.464], [2.525, 9.213, 23.173], [0.773, 1.564, 21.163], [4.275, 2.813, 22.746], [9.528, 9.212, 23.176], [9.524, 6.77, 23.128], [0.779, 6.92, 19.138], [9.526, 5.403, 21.654], [0.71, 1.653, 19.004], [0.774, 2.815, 22.748], [6.028, 0.15, 21.645], [2.525, 5.403, 21.653], [6.006, 9.608, 17.924], [9.724, 4.47, 15.611], [4.337, 5.334, 17.736], [6.042, 0.408, 19.541], [6.229, 4.525, 17.689], [4.308, 6.917, 19.054], [4.14, 1.747, 19.046], [6.025, 3.961, 23.174], [6.13, 5.68, 19.462], [7.914, 5.724, 17.515], [2.52, 2.936, 19.006], [2.774, 5.584, 15.637], [9.525, 3.96, 23.176], [2.583, 9.625, 17.676], [2.524, 3.961, 23.176], [5.323, 5.149, 11.521], [7.474, 5.539, 14.009], [4.989, 4.774, 13.511], [4.256, 0.337, 17.555], [9.1, 1.418, 15.009], [3.786, 7.433, 15.522], [9.581, 9.393, 17.062], [7.309, 1.905, 15.815], [2.86, 4.905, 13.698], [9.521, 5.625, 19.541], [6.397, 0.383, 14.913], [4.08, 1.487, 14.375], [4.22, 9.295, 14.622], [2.424, 8.143, 19.006], [1.875, 9.605, 14.07], [10.114, 5.809, 12.85], [0.171, 2.64, 15.339], [8.966, 9.921, 14.208]]}, "run_times": ["melt and quench of 2 cells with the learned potential PET-MAD, 64 runs (162 atoms): 2,800 to 8,957 s each on 4 vCPUs (AMD EPYC, Intel Xeon).", "r²SCAN relaxation, 122 runs (162 atoms): 133 to 1,452 s each on 16 vCPUs (AMD EPYC, Intel Xeon).", "HSE06 single point, 2 runs (162 atoms): 422 to 810 s each on 16 vCPUs (AMD EPYC, Intel Xeon)."]}